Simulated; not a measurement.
{"step": "Si3H8* → SiH3SiH2SiH2* + H*", "face": "NiSi₂(111)", "about": "Part of a network of reactions for the thermal atomic layer deposition of NiSi2 on itself. The slab was cut from the crystal at rev-vdW-DF2's lattice (a = 5.437 Å), and is 10.9 Å thick, with its lowest 50% of atoms held and Si outermost. In rev-vdW-DF2 it had the lowest surface energy of 18 endings of 9 low-index faces that aren't polar, each in its smallest cell, at chemical potentials midway between those of the film's equilibria with its two neighbouring solids. In rev-vdW-DF2's tests of this slab with Cl, CO and an adatom, a finer k-mesh than the energies' moved an energy of adsorption by up to 0.02 eV (2.5%), a wider cell (where the site was the same) by 0.009 eV (1.1%), and more held layers by 0.01 eV (1.2%), where the percentages are of those energies' mean size.", "method": "Plane-wave PAW DFT in our DFT code. rev-vdW-DF2 made the structures and vibrations, from starts that learned potentials proposed, and r²SCAN+rVV10, optB88-vdW and RPBE are single points on those structures. optB88-vdW is close kin to rev-vdW-DF2, so their agreement shows little, and RPBE has no dispersion, so it binds large fragments too weakly. A star marks what is adsorbed. Each fragment is alone in its cell on a clean face, where a film that grows is crowded and rough. Energies are electronic, with no zero-point energy unless they say so. The slab is Ni36Si72, with its lowest 54 atoms held, in a cell of 1.15 nm² by 30 Å, with a dipole correction. Its k-mesh is 2×2 shifted for structures and 3×3 shifted for energies, which are extrapolated from a Gaussian smearing of 0.2 eV. Each energy had a search for lower electronic states. rev-vdW-DF2's also tested for a magnet, and the other methods have spin only where it found one. Wavenumbers are with the slab held still, so by the reduced mass the stretch of a bond to one of its atoms is too low, by up to about half where that atom is much the lighter. Reactants and products are each at their lowest found, and apart, from runs that aren't among those timed here. For a metal complex that any cycle doses, a whole silane, H2, O2, O3 and N2O, that is only among the forms in which it lands from the gas. Free molecules and solids were relaxed in rev-vdW-DF2 too, in cells and meshes of their own, and each method has one cutoff for them and the slab. Atoms count as bonded within 1.22 times the sum of their covalent radii plus 0.1 Å, and hollows of different stacking aren't told apart.", "search": "The learned potential PET-MAD began 18 scans and 40 guesses with the bonds half made, and refined the lowest, which it also tried at 24 other places. Another learned potential climbed from 32 copies of the lowest tops. DFT tried 4 of the lowest paths, and a lower one may exist. Moves between sites and conformers are taken to be faster than the step. One calculator jumped between all these structures, which is the likely cause of any warning on its trajectory's energy.", "known_errors": ["Against 15 barriers of small molecules on Ru, Rh, Ir and NiAl, derived from measurements (three are those of functionals that match molecular beams, one of them RPBE), the mean absolute error was 0.41 eV (46% of the mean size) in rev-vdW-DF2, 0.50 (55%) in r²SCAN+rVV10, 0.35 (39%) in optB88-vdW and 0.16 (18%) in RPBE. On average rev-vdW-DF2 put the 7 from the gas 0.56 eV (77%) too low, the 5 splittings on the surface 0.29 eV (31%) too low and the 3 recombinations 0.28 eV (22%) too high. In rev-vdW-DF2, 29 differences between them of over 0.2 eV (0.87 on average) were 58% off, and 86% had the right sign. So rev-vdW-DF2 missed our pass mark (0.2 eV and 25%, with differences under 50% off and 85% right in sign). RPBE met it. Trends between faces are barely tested. No measured case had a halogen, a precursor or a large ligand, or was on Mo or a silicide.", "A random 162 steps were searched again on PET-MAD alone, about three times as hard and from another seed. In rev-vdW-DF2 its top was over 0.1 eV lower (about 14% of a typical barrier) in 24, and that much higher in 11. Only 10 of the lower ones were converged saddles that lead to the products, and those were at most 0.5 eV lower.", "As a test of the program alone, VASP made r²SCAN+rVV10 single points on the same structures for 1099 steps of smaller fragments without spin. Its barriers differed from our DFT code's by a mean 0.004 eV (0.6% of their mean size), and by at most 0.03."], "outcome": "The top is a saddle that was converged on DFT's forces, with a negative curvature along its mode. DFT relaxations from its two sides gave the structures before and after it. Those could stop at 0.05 eV/Å, so either may be a shelf and no true minimum.", "top_above_the_reactants_eV": {"rev-vdW-DF2": 0.74, "r²SCAN+rVV10": 0.71, "optB88-vdW": 0.82, "RPBE": 0.87, "range": "0.16 eV, 20% of their mean size (0.11 eV without RPBE)"}, "top_above_the_free_molecule_eV": {"rev-vdW-DF2": 0.21, "r²SCAN+rVV10": 0.2, "optB88-vdW": 0.19, "RPBE": 1.16, "range": "0.97 eV, 220% of their mean size (0.02 eV without RPBE)", "signs": "agree"}, "reaction_energy_eV": {"rev-vdW-DF2": -0.71, "r²SCAN+rVV10": -0.94, "optB88-vdW": -0.7, "RPBE": -0.65, "range": "0.29 eV, 39% of their mean size (0.24 eV without RPBE)", "signs": "agree"}, "rates": {"about": "By transition-state theory, at kT/h over the highest in free energy of the top and the two sides, with no tunnelling, diffusion or count of equivalent paths. Where two fragments meet, a constant is per site, and is to be multiplied by both coverages. The adsorbate's atoms vibrate harmonically on a rigid slab, with imaginary modes and those under 50 cm⁻¹ raised to that, which understates the entropy of what is loosely bound.", "°C": [200, 300, 400], "forward": {"rev-vdW-DF2_zero_point_change_to_the_top_eV": -0.07, "rev-vdW-DF2_prefactor_over_the_top_at_300_°C_per_s": "1.1e+12", "log10_rate_constant_per_s": {"rev-vdW-DF2": [4.8, 6.1, 7.0], "r²SCAN+rVV10": [5.2, 6.4, 7.3], "optB88-vdW": [4.0, 5.4, 6.4], "RPBE": [3.5, 5.0, 6.1], "range": [1.7, 1.4, 1.2], "range_without_RPBE": [1.2, 1.0, 0.9]}}, "backward": {"rev-vdW-DF2_zero_point_change_to_the_top_eV": -0.05, "rev-vdW-DF2_prefactor_over_the_top_at_300_°C_per_s": "7.6e+12", "log10_rate_constant_per_s": {"rev-vdW-DF2": [-2.1, 0.5, 2.4], "r²SCAN+rVV10": [-4.2, -1.2, 1.0], "optB88-vdW": [-2.7, 0.0, 1.9], "RPBE": [-2.8, 0.0, 1.9], "range": [2.1, 1.7, 1.4], "range_without_RPBE": [2.1, 1.7, 1.4]}}, "from_the_gas": {"about": "Of an ideal gas that is trapped at every collision, and then either leaves or takes this step, on 15 sites a nm².", "collisions_per_site_and_s_at_10_Pa": [8400.0, 7600.0, 7000.0], "log10_chance_per_collision": {"rev-vdW-DF2": [-6.6, -6.2, -5.8], "r²SCAN+rVV10": [-6.4, -6.0, -5.7], "optB88-vdW": [-6.3, -5.9, -5.6], "RPBE": [-16.8, -14.5, -12.9], "range": [10.5, 8.6, 7.3], "range_without_RPBE": [0.3, 0.3, 0.2]}}}, "in_rev-vdW-DF2": {"apart": {"Si3H8*": "no bond to the slab", "H*": "H to 1 Si", "SiH3SiH2SiH2*": "Si to 1 Si"}, "along_the_path": {"before": {"eV_against_the_top_on_the_structures_mesh": -0.74, "parting_Si1–H3_Å": 1.5, "bonded": "no bond to the slab"}, "top": {"eV_against_the_top_on_the_structures_mesh": 0.0, "parting_Si1–H3_Å": 1.7, "bonded": "Si to 1 Si; H to 1 Si"}, "after": {"eV_against_the_top_on_the_structures_mesh": -0.66, "parting_Si1–H3_Å": 2.59, "bonded": "Si to 1 Si; H to 1 Ni and 1 Si"}}, "at_the_top": {"bonds_to_the_slab_Å": {"Si1–Si(s)": [2.63], "H3–Si(s)": [1.69]}, "own_bonds_Å": {"Si1–H2": 1.5, "Si1–H3": 1.7, "Si1–H4": 1.5, "Si1–Si5": 2.36, "Si5–H6": 1.5, "Si5–H7": 1.5, "Si5–Si8": 2.35, "Si8–H9": 1.49, "Si8–H10": 1.5, "Si8–H11": 1.49}, "bader_charge_e": -0.22, "bader_charges_e": {"Si1": 1.55, "Si5": 1.34, "Si8": 2.01}, "work_function_eV": {"clean": 4.74, "with_it": 4.38}, "largest_move_of_a_slab_atom_Å": 0.06, "wavenumbers_cm-1": "387i 38 40 56 67 91 111 158 263 334 376 421 427 471 502 562 629 665 675 818 830 855 887 894 910 1338 2102 2107 2114 2134 2139 2147 2156", "structure_Å": "Si1 0.00 0.00 2.53; H2 -1.17 -0.46 3.36; H3 -1.00 0.02 1.16; H4 0.11 1.49 2.58; Si5 1.98 -1.09 3.19; H6 1.68 -1.72 4.52; H7 2.27 -2.20 2.22; Si8 3.73 0.47 3.44; H9 3.65 1.56 2.42; H10 3.58 1.08 4.80; H11 5.05 -0.22 3.36; Si(s) 0.02 -0.60 -0.03"}}, "notes": ["Si3H8* is taken as it lands from the gas, with no full bond from its Si to the slab. A form with one may be much lower, and may be the one in which it lands on another face.", "In RPBE the reactant lies above the free molecule at this structure, so that method's rates here mean little."], "run_times": ["a search for a fragment's poses with the learned potential PET-MAD (119 atoms): 942 s on 16 vCPUs (AMD EPYC).", "a search for a step's saddles with the learned potential PET-MAD (119 atoms): 2,331 s on 16 vCPUs (AMD EPYC).", "rev-vdW-DF2 search for a saddle and its ends in our DFT code, with the learned potential PET-MAD choosing the steps, 2 runs (119 atoms): 423 to 1,057 s each on 16 vCPUs (AMD EPYC).", "rev-vdW-DF2 relaxation of a slab in our DFT code (108 atoms): 33 s on 16 vCPUs (AMD EPYC).", "rev-vdW-DF2 single point on a slab in our DFT code, with a search for lower electronic states, 3 runs (108 to 119 atoms): 26 to 372 s each on 16 vCPUs (AMD EPYC).", "r²SCAN+rVV10 single point on a slab in our DFT code, with a search for lower electronic states, 2 runs (108 to 119 atoms): 154 to 189 s each on 16 vCPUs (AMD EPYC).", "optB88-vdW single point on a slab in our DFT code, with a search for lower electronic states, 2 runs (108 to 119 atoms): 47 to 83 s each on 16 vCPUs (AMD EPYC).", "RPBE single point on a slab in our DFT code, with a search for lower electronic states, 2 runs (108 to 119 atoms): 34 to 47 s each on 16 vCPUs (AMD EPYC).", "searches for saddles and their ends with a learned potential, and not DFT (119 atoms): 26 s on one shared H100.", "rev-vdW-DF2 force constants of an adsorbate by finite differences in our DFT code, 2 runs (119 atoms): 426 to 445 s each on 16 vCPUs (AMD EPYC)."]}